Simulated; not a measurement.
{"formula": "PtTi2Se6", "space_group": "C2/m", "property": "one free layer's structure and bands, and the energy to peel it off the crystal", "method": {"name": "r²SCAN+rVV10, with HSE06 for the gap that is marked so", "program": "dft", "known_error": "In our tests its exfoliation energies lay within the wide scatter of measurements for three crystals and 35% under the one measurement for a fourth, the gaps of 11 monolayers were on average a fifth narrower than tunnelling spectra give on a substrate (which itself narrows them), and the ionisation energies of three dichalcogenides were within 0.15 eV of the usual values on a substrate, so that with the narrow gaps their affinities came out 0.4 to 0.6 eV too large, while wide-gap BN's ionisation energy was 1.5 eV too small. Those tests were all without HSE06."}, "notes": ["Here k is in the reciprocal vectors of the layer's cell.", "The layer's other figures leave out spin–orbit coupling.", "The shortest contact between the crystal's layers is Se–Se.", "The layer was relaxed with about 14 Å of vacuum between its images, keeping its symmetry, and wasn't tested for distortions or unstable vibrations. Its cell is converged to about 0.3% by its stress, with any steps made between relaxations in fixed cells.", "The space group and the ground state are the bulk crystal's, as are the sizes of the errors in the later notes, though their warnings about the method hold for the layer too."], "caution": "Some of these results are doubtful; see the notes after them.", "values": {"exfoliation_energy_meV_per_Å2": 19.6, "exfoliation_energy_meV_per_atom": 71, "exfoliation_energy_from_a_better_stacking_meV_per_Å2": 20.9, "layer_band_gap_eV": 0.08, "layer_gap_is_direct": null, "layer_least_direct_gap_eV": 0.1, "layer_least_direct_gap_at": "Γ", "layer_band_gap_hse06_eV": 0.43, "layer_band_gap_with_spin_orbit_eV": 0.0, "layer_ionisation_energy_eV": 5.29, "layer_electron_affinity_eV": 5.2, "layer_magnetic_order": "none", "layer_thickness_between_outermost_nuclei_Å": 3.09, "layer_strain_when_freed_percent": 0.0, "layer_spacing_in_the_crystal_Å": 6.19, "shortest_contact_between_layers_Å": 3.73}, "structure": {"free_layer": {"layer_group_in_its_standard_setting": "c2/m11", "cell": {"a": 3.608, "b": 9.293, "gamma": 101.19}, "columns": ["element", "x", "y", "height_Å"], "atoms": [["Pt", 0.0, 0.0, 0.0], ["Ti", 0.3332, 0.6665, -0.053], ["Ti", 0.6668, 0.3335, 0.053], ["Se", 0.89, 0.78, -1.543], ["Se", 0.2192, 0.4384, -1.503], ["Se", 0.5535, 0.1071, -1.45], ["Se", 0.4465, 0.8929, 1.45], ["Se", 0.7808, 0.5616, 1.503], ["Se", 0.11, 0.22, 1.543]], "relaxed_in": "r²SCAN+rVV10"}, "bulk_crystal": {"cell": {"a": 15.911, "b": 3.608, "c": 7.442, "beta": 107.48}, "sites": [["Pt", "2a", 0, 0, 0], ["Ti", "4i", 0.3313, 0, 0.6705], ["Se", "4i", 0.1663, 0, 0.0839], ["Se", "4i", 0.1642, 0, 0.5714], ["Se", "4i", 0.4995, 0, 0.7646]], "relaxed_in": "r²SCAN+rVV10", "starting_structure": "a calculated one from the Alexandria database"}}, "ground_state": {"method": "r²SCAN+rVV10", "program": "dft", "energy_above_hull_meV_per_atom": 48, "magnetic_order": "none"}, "notes_on_the_results": {"notes": ["By an estimate from runs of rigid layers, the crystal would gain 1.3 meV/Å² by sliding its layers to another stacking.", "The layer's gap comes out indirect, with its valence top at Γ and its conduction bottom at a point near k = (0, 0.17), but by under 0.1 eV, too little for the method to settle.", "In HSE06, by the DFT code, at the same positions and without spin–orbit coupling, the layer's gap is 0.43 eV, direct or nearly so. The crystal's gap in HSE06 is 0.24 eV.", "In the DFT code's r²SCAN+rVV10, the layer's gap is none, or under 0.05 eV, with spin–orbit coupling and 0.08 eV without. The coupling may have inverted the bands, which wasn't tested.", "The remaining notes are on the crystal's structure and ground state.", "The ground state's bands, in r²SCAN+rVV10, touch or overlap only slightly, and that functional can close a real gap."]}, "run_times": {"this_property": ["r²SCAN+rVV10 single point, 12 runs (9 atoms): from 11 s (90 k-points, cell with vacuum) to 46 s (990 k-points) on 16 vCPUs (AMD EPYC), summing to 6.0 min.", "r²SCAN+rVV10 single point (9 atoms, 54 k-points): 23 s on 4 vCPUs (AMD EPYC).", "r²SCAN+rVV10 relaxation in a fixed cell, 3 runs (9 atoms, 90 k-points, cell with vacuum): from 17 s (4 steps) to 25 s (6 steps) on 16 vCPUs (AMD EPYC), summing to 67 s.", "r²SCAN+rVV10 single point with band energies, 12 runs (9 atoms, 90 k-points): from 7 s (bands at 32 k-points) to 29 s (bands at 124 k-points) on 16 vCPUs (AMD EPYC), summing to 3.0 min.", "HSE06 single point with band energies, 41 runs (9 atoms, 20 k-points): from 25 s (bands at 5 k-points) to 89 s (bands at 10 k-points) on 32 vCPUs, summing to 25 min.", "HSE06 single point with band energies, 3 runs (9 atoms, 80 k-points): from 30 s (bands at 3 k-points) to 40 s (bands at 5 k-points) on 16 vCPUs (AMD EPYC), summing to 1.8 min.", "HSE06 single point (9 atoms, 20 k-points): 20 s on 32 vCPUs (AMD EPYC).", "HSE06 single point (9 atoms, 80 k-points): 28 s on 16 vCPUs (AMD EPYC).", "r²SCAN+rVV10+SOC single point with band energies (9 atoms, 54 k-points, bands at 11 k-points): 18 s on 16 vCPUs (AMD EPYC).", "Together these used 17 vCPU-hours."]}}